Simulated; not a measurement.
{"step": "SiH2I* → SiHI* + H*", "face": "CoSi₂(111)", "about": "Part of a network of reactions for the thermal atomic layer deposition of CoSi2 on itself. The slab was cut from the crystal at rev-vdW-DF2's lattice (a = 5.349 Å), and is 10.7 Å thick, with its lowest 50% of atoms held and Si outermost. In rev-vdW-DF2 it had the lowest surface energy of 18 endings of 9 low-index faces that aren't polar, each in its smallest cell, at chemical potentials midway between those of the film's equilibria with its two neighbouring solids. In rev-vdW-DF2's tests of this slab with Cl, CO and an adatom, a finer k-mesh than the energies' moved an energy of adsorption by up to 0.02 eV (1.6%), a wider cell (where the site was the same) by 0.01 eV (1.2%), and more held layers by 0.09 eV (7.5%), where the percentages are of those energies' mean size.", "method": "Plane-wave PAW DFT in our DFT code. rev-vdW-DF2 made the structures and vibrations, from starts that learned potentials proposed, and r²SCAN+rVV10, optB88-vdW and RPBE are single points on those structures. optB88-vdW is close kin to rev-vdW-DF2, so their agreement shows little, and RPBE has no dispersion, so it binds large fragments too weakly. A star marks what is adsorbed. Each fragment is alone in its cell on a clean face, where a film that grows is crowded and rough. Energies are electronic, with no zero-point energy unless they say so. The slab is Co36Si72, with its lowest 54 atoms held, in a cell of 1.12 nm² by 27.5 Å, with a dipole correction. Its k-mesh is 2×2 shifted for structures and 3×3 shifted for energies, which are extrapolated from a Gaussian smearing of 0.2 eV. Each energy had a search for lower electronic states. rev-vdW-DF2's also tested for a magnet, and the other methods have spin only where it found one. Wavenumbers are with the slab held still, so by the reduced mass the stretch of a bond to one of its atoms is too low, by up to about half where that atom is much the lighter. Reactants and products are each at their lowest found, and apart, from runs that aren't among those timed here. Atoms count as bonded within 1.22 times the sum of their covalent radii plus 0.1 Å, and hollows of different stacking aren't told apart.", "search": "The learned potential PET-MAD began 18 scans and 40 guesses with the bonds half made, and refined the lowest, which it also tried at 24 other places. Another learned potential climbed from 32 copies of the lowest tops. DFT tried 2 of the lowest paths, and a lower one may exist. Moves between sites and conformers are taken to be faster than the step. One calculator jumped between all these structures, which is the likely cause of any warning on its trajectory's energy.", "known_errors": ["Against 15 barriers of small molecules on Ru, Rh, Ir and NiAl, derived from measurements (three are those of functionals that match molecular beams, one of them RPBE), the mean absolute error was 0.41 eV (46% of the mean size) in rev-vdW-DF2, 0.50 (55%) in r²SCAN+rVV10, 0.35 (39%) in optB88-vdW and 0.16 (18%) in RPBE. On average rev-vdW-DF2 put the 7 from the gas 0.56 eV (77%) too low, the 5 splittings on the surface 0.29 eV (31%) too low and the 3 recombinations 0.28 eV (22%) too high. In rev-vdW-DF2, 29 differences between them of over 0.2 eV (0.87 on average) were 58% off, and 86% had the right sign. So rev-vdW-DF2 missed our pass mark (0.2 eV and 25%, with differences under 50% off and 85% right in sign). RPBE met it. Trends between faces are barely tested. No measured case had a halogen, a precursor or a large ligand, or was on Mo or a silicide.", "A random 162 steps were searched again on PET-MAD alone, about three times as hard and from another seed. In rev-vdW-DF2 its top was over 0.1 eV lower (about 14% of a typical barrier) in 24, and that much higher in 11. Only 10 of the lower ones were converged saddles that lead to the products, and those were at most 0.5 eV lower.", "As a test of the program alone, VASP made r²SCAN+rVV10 single points on the same structures for 1099 steps of smaller fragments without spin. Its barriers differed from our DFT code's by a mean 0.004 eV (0.6% of their mean size), and by at most 0.03."], "outcome": "The top is a saddle that was converged on DFT's forces, with a negative curvature along its mode. DFT relaxations from its two sides gave the structures before and after it. Those could stop at 0.05 eV/Å, so either may be a shelf and no true minimum.", "top_above_the_reactants_eV": {"rev-vdW-DF2": 0.22, "r²SCAN+rVV10": 0.1, "optB88-vdW": 0.28, "RPBE": 0.19, "range": "0.18 eV, 91% of their mean size (0.18 eV without RPBE)"}, "reaction_energy_eV": {"rev-vdW-DF2": -0.29, "r²SCAN+rVV10": -0.49, "optB88-vdW": -0.21, "RPBE": -0.34, "range": "0.28 eV, 84% of their mean size (0.28 eV without RPBE)", "signs": "agree"}, "rates": {"about": "By transition-state theory, at kT/h over the highest in free energy of the top and the two sides, with no tunnelling, diffusion or count of equivalent paths. Where two fragments meet, a constant is per site, and is to be multiplied by both coverages. The adsorbate's atoms vibrate harmonically on a rigid slab, with imaginary modes and those under 50 cm⁻¹ raised to that, which understates the entropy of what is loosely bound.", "°C": [200, 300, 400], "forward": {"rev-vdW-DF2_zero_point_change_to_the_top_eV": -0.05, "rev-vdW-DF2_prefactor_over_the_top_at_300_°C_per_s": "3.3e+12", "log10_rate_constant_per_s": {"rev-vdW-DF2": [10.7, 11.0, 11.3], "r²SCAN+rVV10": [12.0, 12.1, 12.2], "optB88-vdW": [10.1, 10.6, 10.9], "RPBE": [11.0, 11.3, 11.5], "range": [1.9, 1.5, 1.3], "range_without_RPBE": [1.9, 1.5, 1.3]}}, "backward": {"rev-vdW-DF2_zero_point_change_to_the_top_eV": -0.02, "rev-vdW-DF2_prefactor_over_the_top_at_300_°C_per_s": "5.1e+12", "log10_rate_constant_per_s": {"rev-vdW-DF2": [7.3, 8.3, 9.0], "r²SCAN+rVV10": [6.6, 7.7, 8.4], "optB88-vdW": [7.6, 8.5, 9.2], "RPBE": [7.1, 8.1, 8.8], "range": [1.0, 0.8, 0.8], "range_without_RPBE": [1.0, 0.8, 0.8]}}}, "in_rev-vdW-DF2": {"apart": {"SiH2I*": "Si to 1 Co and 1 Si", "H*": "H to 1 Co and 1 Si", "SiHI*": "Si to 1 Co and 2 Si"}, "along_the_path": {"before": {"eV_against_the_top_on_the_structures_mesh": -0.07, "parting_Si1–H2_Å": 1.67, "bonded": "Si to 1 Co and 2 Si; H to 1 Si"}, "top": {"eV_against_the_top_on_the_structures_mesh": 0.0, "parting_Si1–H2_Å": 2.11, "bonded": "Si to 1 Co and 2 Si; H to 1 Si"}, "after": {"eV_against_the_top_on_the_structures_mesh": -0.08, "parting_Si1–H2_Å": 2.82, "bonded": "Si to 1 Co and 2 Si; H to 1 Si"}}, "at_the_top": {"bonds_to_the_slab_Å": {"Si1–Co(s)": [2.19], "Si1–Si(s)": [2.56, 2.6], "H2–Si(s)": [1.56]}, "own_bonds_Å": {"Si1–H3": 1.5, "Si1–I4": 2.48}, "bader_charge_e": -0.35, "bader_charges_e": {"Si1": 1.31, "H2": -0.6, "H3": -0.61, "I4": -0.46}, "work_function_eV": {"clean": 5.15, "with_it": 4.96}, "d_band_centre_of_the_bonded_atoms_when_clean_eV": -1.26, "largest_move_of_a_slab_atom_Å": 0.14, "wavenumbers_cm-1": "196i 24 27 78 250 309 398 471 638 694 1743 2116", "structure_Å": "Si1 0.00 0.00 1.58; H2 -1.43 -1.54 1.62; H3 -1.09 0.73 2.31; I4 1.48 -0.88 3.36; Co(s) 0.44 -0.26 -0.55; Si(s) -1.49 -1.43 0.06; Si(s) 0.50 2.02 0.02"}}, "run_times": ["a search for a fragment's poses with the learned potential PET-MAD (112 atoms): 257 s on 16 vCPUs (AMD EPYC).", "a search for a step's saddles with the learned potential PET-MAD (112 atoms): 2,156 s on 16 vCPUs (AMD EPYC).", "rev-vdW-DF2 search for a saddle and its ends in our DFT code, with the learned potential PET-MAD choosing the steps (112 atoms): 1,134 s on 16 vCPUs (AMD EPYC).", "rev-vdW-DF2 relaxation of a slab in our DFT code (108 atoms): 32 s on 16 vCPUs (AMD EPYC).", "rev-vdW-DF2 single point on a slab in our DFT code, with a search for lower electronic states, 3 runs (108 to 112 atoms): 19 to 541 s each on 16 vCPUs (AMD EPYC).", "r²SCAN+rVV10 single point on a slab in our DFT code, with a search for lower electronic states, 2 runs (108 to 112 atoms): 115 to 189 s each on 16 vCPUs (AMD EPYC).", "optB88-vdW single point on a slab in our DFT code, with a search for lower electronic states, 2 runs (108 to 112 atoms): 45 to 69 s each on 16 vCPUs (AMD EPYC, Intel Xeon).", "RPBE single point on a slab in our DFT code, with a search for lower electronic states, 2 runs (108 to 112 atoms): 34 to 76 s each on 16 vCPUs (AMD EPYC).", "searches for saddles and their ends with a learned potential, and not DFT (112 atoms): 15 s on one shared H100.", "rev-vdW-DF2 force constants of an adsorbate by finite differences in our DFT code (112 atoms): 475 s on 16 vCPUs (AMD EPYC)."]}